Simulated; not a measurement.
{"material": "amorphous SiO₂/largely crystalline HfO₂ with an oxide layer of Po, at 3.6×10¹⁴ cations/cm²", "family": "thinner and thicker dipole layers between amorphous silica and largely crystalline hafnia", "design": {"dopant": "Po", "codopant": null, "share": 50, "cations": 4}, "added_cations_1e14_per_cm2": {"Po": 3.63}, "method": "Learned potentials made this structure. NEP89 quenched the two films, and PET-MAD relaxed them, and then, with every mass set to 25 u, melted the middle of the stack at 5000 K, held it at 3200 K for 4.5 ps, cooled it to 1400 K in 9 ps and then to 100 K, and relaxed it. r²SCAN at 500 eV (PAW, Γ point, dipole correction) then relaxed it for up to 12 steps, towards 0.12 eV/Å. Atoms tagged 0 stayed where the potentials put them, and those tagged 2 moved as one body. The undoped stacks' and crystalline oxides' values were calculated beforehand in the DFT code, with the same PAW files. A threshold shift is the vacuum step of a blank, which is the same stack with a layer of HfO₂, less this stack's. The blank's layer has as many cations as this one. What HSE06 adds to the blank is taken from a blank with eight. No cell was tested for whether bonds still join the silica to the hafnia.", "check_against_measurements": "At this dose the method failed its check. With La, Al and Y, mean shifts from the blank were 0.165 V off, where predicting no shift gives 0.166, though the three came out in the measured order. From the stack with no layer, which wasn't the check's zero, they were 0.05 V off. The measured values were interpolated or scaled from other doses, and the other elements and quantities are unchecked at this one. No measured shift was compared for Po.", "limits": "There is no silicon channel, gate metal or fixed charge, and the layer was put at the interface by hand. The potentials have no explicit long-range electrostatics. PET-MAD's energies favour large dipoles more than r²SCAN's do, so it probably exaggerates differences between layers. The slab's free faces can set its gap. The melt's height is fixed by an assumed volume for each oxide, which the added thickness mostly repeats.", "note": "This is one small glass. Its step scatters from glass to glass by 0.6 to 1.2 V, depending on the layer, so only the mean of many is a prediction. A state's shares are as the DFT code divides it among the atoms, and another division would give other shares.", "zero_of_the_shifts": "The blank only adds HfO₂ to HfO₂, which should shift nothing, yet its vacuum step lies 0.21 ± 0.05 V from that of the stack with no layer, for an unknown cause. So the zero of these shifts is unsure by about that much, and those from the blank were mostly more negative than the measured ones.", "threshold_shift_of_all_cells_V": {"mean": -0.795, "standard_error": 0.072, "cells": 125, "mean_from_the_stack_with_no_layer": -0.567}, "r2SCAN": {"vacuum_step_hafnia_less_silica_eV": -0.128, "slab_gap_eV": 2.842, "highest_filled_state_shares": {"Si": 0.0, "O": 0.94, "Hf": 0.06, "Po": 0.0}, "lowest_empty_state_shares": {"Si": 0.02, "O": 0.44, "Hf": 0.05, "Po": 0.49}, "threshold_shift_V": -2.04, "largest_force_left_eV_per_angstrom": 0.302, "dopants": {"Po": {"effective_coordination_number": 3.29, "oxygen_bond_angstrom": 2.049, "share_of_its_oxygens_on_Si": 0.25, "share_of_its_oxygens_on_Hf": 0.67}}, "Si_O_Si_bridges": 44, "oxygens_on_one_Si": 8, "O_O_bonds": 0}, "structure_from_the_learned_potentials": {"cell_angstrom": [10.5, 10.5, 29.0], "elements": "Si Si O O Si O Si O Si Si O O O O O O Si O O Si O O Si O O O O O Si O O O O Si O O Si Si O O Si O Si Si O O Si Si O O O O O O Si O O O O O O O Si O O Si O Si Si O O Si O O O O O O Hf O Hf O O O Hf O O O O O O O Hf O O Hf O O O Hf O Hf Hf Hf Hf O Hf O Hf Hf O Hf O O O O O Hf O O Hf Hf O O Hf Hf O O O O O O O O O Hf Hf O O O Hf O Hf Hf O Po O Po O Po O O O Po O O", "tags": "010100001110000111011110010011111110011000011100010101100011100111101110222111122111211111221222111121221221211221212112212121111211122211211112111111111111", "positions_angstrom": [[4.026, 0.804, 6.44], [8.436, 3.468, 12.084], [7.85, 9.579, 5.594], [7.186, 6.863, 10.611], [6.425, 9.243, 6.351], [7.815, 1.216, 8.808], [9.622, 6.257, 6.269], [5.628, 2.714, 9.087], [4.325, 7.933, 11.039], [2.86, 2.388, 10.982], [1.654, 5.513, 12.292], [0.784, 2.546, 5.749], [5.471, 4.987, 5.8], [0.204, 5.222, 5.568], [9.85, 6.064, 7.888], [4.945, 7.551, 9.553], [6.919, 2.054, 9.858], [0.102, 8.465, 10.862], [6.724, 6.075, 7.861], [6.172, 6.465, 9.4], [0.277, 4.482, 10.159], [3.592, 3.698, 10.45], [0.816, 4.312, 11.705], [9.876, 7.841, 5.922], [8.093, 5.905, 5.759], [4.515, 6.765, 12.113], [2.8, 4.302, 5.688], [1.184, 4.244, 7.761], [7.466, 6.511, 12.211], [4.937, 9.377, 11.492], [1.314, 6.712, 9.231], [2.017, 1.787, 9.759], [7.732, 4.902, 12.288], [4.714, 3.992, 9.351], [5.645, 5.08, 9.999], [3.598, 0.368, 7.973], [8.024, 10.09, 8.717], [1.451, 8.152, 10.022], [2.683, 8.028, 11.088], [4.524, 2.376, 6.284], [1.084, 0.961, 6.052], [5.212, 10.276, 5.967], [9.383, 9.387, 6.164], [9.18, 8.934, 11.453], [9.966, 3.859, 12.458], [3.788, 1.234, 11.585], [1.238, 4.073, 6.15], [2.177, 0.593, 8.762], [4.113, 4.438, 7.941], [5.663, 0.697, 13.398], [6.049, 7.687, 5.953], [1.865, 9.581, 9.347], [2.629, 0.649, 5.571], [6.314, 1.023, 10.932], [5.182, 0.418, 11.898], [6.734, 9.429, 7.954], [9.28, 9.691, 7.769], [1.032, 0.646, 7.64], [7.954, 3.072, 10.572], [1.721, 2.927, 11.98], [8.267, 9.443, 10.193], [10.432, 10.447, 5.47], [4.257, 4.004, 6.383], [6.21, 8.296, 17.213], [6.623, 6.61, 13.595], [8.826, 0.776, 13.61], [9.345, 10.222, 12.459], [0.467, 5.274, 8.782], [0.403, 0.767, 15.874], [8.648, 7.667, 12.362], [7.867, 10.456, 14.635], [6.55, 6.152, 6.266], [5.417, 9.809, 22.718], [7.882, 8.39, 21.375], [2.867, 9.933, 22.831], [1.116, 7.784, 13.714], [8.693, 7.453, 15.627], [0.018, 1.279, 20.786], [0.295, 4.519, 18.554], [10.39, 9.961, 22.874], [9.718, 1.386, 22.521], [4.226, 6.467, 15.334], [0.171, 8.216, 20.849], [1.954, 5.522, 14.969], [9.485, 4.724, 22.388], [2.897, 8.266, 17.743], [1.387, 1.979, 16.318], [9.534, 2.838, 18.021], [6.625, 1.487, 16.637], [0.135, 4.69, 20.666], [2.978, 6.59, 22.759], [7.906, 4.538, 21.204], [2.894, 2.507, 17.699], [0.482, 3.049, 22.667], [8.351, 6.416, 22.849], [6.638, 9.994, 21.148], [7.31, 3.858, 15.007], [1.416, 2.812, 19.144], [5.36, 4.966, 20.769], [2.783, 6.337, 16.789], [5.446, 1.334, 20.912], [4.754, 8.278, 18.564], [4.122, 8.273, 22.269], [1.811, 3.045, 21.142], [3.016, 6.606, 13.484], [2.634, 8.3, 20.855], [1.523, 9.996, 21.225], [9.252, 8.15, 18.331], [4.173, 1.086, 22.522], [9.672, 1.001, 18.846], [9.196, 5.249, 17.365], [9.544, 8.065, 22.426], [0.291, 6.476, 22.73], [3.923, 3.354, 16.109], [2.712, 4.838, 20.914], [7.809, 0.654, 19.247], [5.699, 1.777, 23.53], [5.586, 4.84, 18.776], [9.913, 0.265, 17.02], [8.569, 2.996, 23.23], [6.848, 6.365, 21.331], [7.917, 3.691, 16.877], [7.957, 0.906, 21.8], [4.095, 0.908, 17.637], [4.241, 4.974, 22.423], [5.826, 5.222, 14.768], [3.168, 1.092, 14.302], [3.506, 8.652, 13.929], [6.874, 3.255, 18.518], [3.398, 3.05, 22.592], [5.559, 9.987, 19.34], [7.008, 6.347, 19.241], [0.862, 7.239, 16.516], [5.47, 6.802, 22.705], [2.652, 1.182, 21.0], [1.605, 6.5, 21.16], [5.742, 1.431, 18.674], [4.259, 6.216, 18.246], [5.93, 4.329, 23.209], [1.137, 6.469, 19.088], [0.692, 8.289, 18.345], [6.516, 5.338, 16.854], [7.858, 7.113, 17.426], [6.759, 2.843, 22.29], [0.937, 10.106, 19.189], [2.747, 3.188, 14.488], [5.263, 7.956, 20.582], [5.969, 0.049, 15.361], [4.276, 4.394, 13.652], [10.375, 6.577, 14.835], [10.127, 1.242, 14.493], [1.248, 9.924, 15.479], [4.394, 3.138, 18.911], [2.029, 9.922, 13.606], [1.959, 4.576, 17.46], [8.18, 2.107, 12.945]]}, "structure_after_r2SCAN": {"cell_angstrom": [10.5, 10.5, 29.0], "elements": "Si Si O O Si O Si O Si Si O O O O O O Si O O Si O O Si O O O O O Si O O O O Si O O Si Si O O Si O Si Si O O Si Si O O O O O O Si O O O O O O O Si O O Si O Si Si O O Si O O O O O O Hf O Hf O O O Hf O O O O O O O Hf O O Hf O O O Hf O Hf Hf Hf Hf O Hf O Hf Hf O Hf O O O O O Hf O O Hf Hf O O Hf Hf O O O O O O O O O Hf Hf O O O Hf O Hf Hf O Po O Po O Po O O O Po O O", "tags": "010100001110000111011110010011111110011000011100010101100011100111101110222111122111211111221222111121221221211221212112212121111211122211211112111111111111", "positions_angstrom": [[4.026, 0.804, 6.44], [8.379, 3.508, 12.073], [7.85, 9.579, 5.594], [7.123, 6.951, 10.562], [6.425, 9.243, 6.351], [7.815, 1.216, 8.808], [9.622, 6.257, 6.269], [5.628, 2.714, 9.087], [4.232, 7.905, 11.015], [2.84, 2.397, 10.975], [1.482, 5.597, 12.248], [0.784, 2.546, 5.749], [5.471, 4.987, 5.8], [0.204, 5.222, 5.568], [9.85, 6.064, 7.888], [4.81, 7.447, 9.532], [6.9, 2.037, 9.857], [0.05, 8.581, 10.82], [6.724, 6.075, 7.861], [6.123, 6.463, 9.38], [0.231, 4.462, 10.135], [3.587, 3.688, 10.426], [0.746, 4.32, 11.686], [9.876, 7.841, 5.922], [8.093, 5.905, 5.759], [4.336, 6.813, 12.179], [2.8, 4.302, 5.688], [1.184, 4.244, 7.761], [7.447, 6.586, 12.139], [4.88, 9.354, 11.322], [1.277, 6.723, 9.252], [1.983, 1.784, 9.762], [7.832, 5.016, 12.202], [4.723, 3.989, 9.349], [5.663, 5.066, 10.011], [3.598, 0.368, 7.973], [8.024, 10.09, 8.717], [1.389, 8.18, 10.015], [2.579, 8.038, 11.128], [4.524, 2.376, 6.284], [1.084, 0.961, 6.052], [5.212, 10.276, 5.967], [9.383, 9.387, 6.164], [9.139, 9.019, 11.455], [9.939, 3.756, 12.436], [3.715, 1.193, 11.564], [1.238, 4.073, 6.15], [2.177, 0.593, 8.762], [4.113, 4.438, 7.941], [5.55, 0.534, 13.345], [6.049, 7.687, 5.953], [1.889, 9.568, 9.323], [2.629, 0.649, 5.571], [6.264, 1.006, 10.903], [5.122, 0.365, 11.834], [6.734, 9.429, 7.954], [9.28, 9.691, 7.769], [1.032, 0.646, 7.64], [7.906, 3.081, 10.572], [1.728, 2.992, 11.97], [8.216, 9.469, 10.193], [10.432, 10.447, 5.47], [4.257, 4.004, 6.383], [5.928, 8.687, 17.022], [6.541, 6.71, 13.46], [8.677, 0.872, 13.61], [9.205, 10.311, 12.46], [0.467, 5.274, 8.782], [0.229, 1.026, 15.852], [8.635, 7.723, 12.329], [7.764, 10.609, 14.707], [6.55, 6.152, 6.266], [4.951, 10.158, 22.662], [7.417, 8.739, 21.32], [2.401, 10.282, 22.775], [0.798, 8.116, 13.608], [8.397, 7.823, 15.512], [-0.434, 1.643, 20.726], [-0.068, 4.914, 18.495], [9.924, 10.31, 22.818], [9.253, 1.736, 22.466], [3.941, 6.7, 15.145], [-0.289, 8.562, 20.802], [1.671, 5.85, 14.84], [9.02, 5.073, 22.333], [2.642, 8.56, 17.691], [1.127, 2.304, 16.256], [9.212, 3.208, 17.864], [6.188, 1.578, 16.557], [-0.324, 5.054, 20.593], [2.512, 6.94, 22.703], [7.441, 4.887, 21.149], [2.536, 2.883, 17.705], [0.016, 3.398, 22.612], [7.886, 6.765, 22.793], [6.172, 10.344, 21.092], [7.084, 4.116, 14.92], [0.991, 3.177, 19.075], [4.912, 5.332, 20.681], [2.487, 6.641, 16.659], [4.981, 1.683, 20.857], [4.499, 8.531, 18.49], [3.656, 8.622, 22.214], [1.346, 3.394, 21.086], [2.673, 6.964, 13.368], [2.169, 8.649, 20.8], [1.057, 10.345, 21.169], [8.95, 8.478, 18.224], [3.708, 1.436, 22.466], [9.359, 1.395, 18.751], [8.855, 5.653, 17.319], [9.078, 8.414, 22.37], [-0.174, 6.825, 22.674], [3.618, 3.763, 16.163], [2.246, 5.187, 20.859], [7.508, 1.098, 19.13], [5.234, 2.126, 23.474], [5.253, 5.149, 18.698], [9.7, 0.527, 16.96], [8.103, 3.345, 23.174], [6.382, 6.714, 21.276], [7.632, 4.063, 16.796], [7.492, 1.255, 21.744], [3.636, 1.254, 17.708], [3.775, 5.323, 22.368], [5.581, 5.456, 14.669], [3.083, 1.422, 14.289], [3.283, 8.964, 13.85], [6.496, 3.572, 18.341], [2.932, 3.4, 22.537], [5.303, 10.284, 19.195], [6.522, 6.822, 19.134], [0.59, 7.609, 16.408], [5.004, 7.152, 22.65], [2.186, 1.531, 20.945], [1.139, 6.849, 21.105], [5.37, 1.748, 18.573], [3.958, 6.491, 18.061], [5.464, 4.678, 23.154], [0.748, 6.836, 19.021], [0.386, 8.66, 18.25], [6.236, 5.679, 16.731], [7.573, 7.455, 17.318], [6.293, 3.192, 22.235], [0.564, 10.454, 19.138], [2.605, 3.481, 14.473], [4.793, 8.329, 20.531], [5.844, 0.037, 15.344], [4.247, 4.325, 13.621], [10.083, 6.942, 14.759], [10.019, 1.372, 14.4], [1.187, 10.238, 15.501], [4.037, 3.511, 18.896], [1.908, 10.343, 13.629], [1.561, 4.962, 17.365], [7.999, 2.202, 12.971]]}, "run_times": ["melt and quench of 2 cells with the learned potential PET-MAD, 64 runs (156 atoms): 1,996 to 5,693 s each on 4 vCPUs (AMD EPYC, Intel Xeon).", "r²SCAN relaxation, 128 runs (156 atoms): 351 to 2,498 s each on 16 vCPUs (AMD EPYC, Intel Xeon).", "HSE06 single point, 4 runs (156 atoms): 860 to 1,402 s each on 16 vCPUs (AMD EPYC, Intel Xeon)."]}